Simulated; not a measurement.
{"formula": "KVH2Cl8", "space_group": "P-1", "property": "phonon spectrum", "method": {"name": "harmonic phonons by finite displacements in r²SCAN+rVV10", "program": "The DFT code for the forces and phonopy 4.13 for the interpolation, with our own scripts for the force constants and sums", "known_error": "In our tests of r²SCAN on insulators without moments, the highest optical frequency at Γ, without any longitudinal shift, was typically 1.3% from the measured one (91 crystals) and the entropy at 298 K 1.2% (62), with nine in ten within about 6 and 4%, but one soft polar mode was 30% too low."}, "notes": ["The force constants are from frozen waves at 8 distinct wavevectors, on a superlattice that is at least 11 Å across.", "The LO–TO splitting is from Born charges and ε∞ found by perturbation theory with r²SCAN.", "The optical frequencies at Γ are without the shift of the longitudinal modes.", "The sums over the modes are given whether or not the crystal survives to each temperature, and leave out anharmonicity and thermal expansion.", "An instability between the calculated wavevectors could be missed, as could a weak one to a uniform strain.", "The Debye temperature is that of a Debye spectrum with the same mean frequency, and can lie far from the usual one, which rests on the sound waves.", "The dispersion's lines are in the reciprocal axes of the conventional cell, and run from Γ up to the wave that doubles the primitive cell. A point with * is interpolated, which is least sure for the lowest branches, and can make a real mode imaginary. At ζ = 0 the longitudinal modes have their shift for that direction.", "Wavevectors q are in the reciprocal axes of the conventional cell."], "caution": "Some of these results are doubtful; see the notes after them.", "values": {"has_imaginary_modes": null, "highest_frequency_cm-1": 2598, "optical_frequencies_at_gamma_cm-1": [33, 52, 58, 63, 64, 81, 81, 87, 91, 97, 99, 109, 110, 124, 152, 188, 200, 200, 206, 208, 216, 251, 259, 295, 324, 340, 351, 379, 380, 465, 470, 2570, 2581], "highest_longitudinal_frequency_at_gamma_cm-1": 2598, "frequencies_at_zone_boundary_cm-1": {"q = (0, 1/2, 0)": [14, 28, 43, 47, 53, 57, 61, 69, 77, 78, 87, 90, 101, 102, 107, 116, 125, 155, 191, 200, 203, 203, 213, 213, 248, 258, 318, 322, 348, 367, 381, 407, 463, 471, 2574, 2579], "q = (1/2, 0, 0)": [16, 34, 35, 56, 56, 61, 66, 75, 78, 79, 87, 94, 95, 100, 107, 115, 132, 153, 192, 195, 202, 207, 210, 215, 248, 262, 310, 328, 347, 373, 380, 382, 478, 481, 2576, 2579], "q = (0, 0, 1/2)": [19, 27, 30, 36, 48, 58, 63, 72, 75, 81, 85, 95, 100, 105, 115, 122, 124, 139, 191, 201, 203, 207, 208, 223, 253, 259, 299, 320, 351, 368, 374, 391, 467, 468, 2583, 2587], "q = (1/2, 0, 1/2)": [25, 42, 43, 47, 49, 54, 66, 68, 79, 82, 90, 96, 108, 109, 118, 121, 128, 129, 192, 196, 203, 207, 207, 220, 249, 259, 302, 341, 347, 373, 375, 384, 478, 483, 2569, 2585], "q = (0, 1/2, 1/2)": [27, 30, 35, 47, 52, 55, 62, 70, 72, 84, 89, 98, 108, 110, 113, 121, 128, 128, 197, 201, 202, 204, 210, 219, 250, 260, 318, 327, 348, 358, 388, 407, 465, 470, 2575, 2585], "q = (1/2, 1/2, 0)": [28, 45, 55, 55, 57, 57, 67, 70, 78, 81, 83, 88, 91, 101, 104, 112, 127, 155, 188, 196, 199, 207, 213, 213, 250, 267, 317, 320, 344, 348, 395, 395, 468, 482, 2574, 2576], "q = (1/2, 1/2, 1/2)": [30, 39, 42, 54, 55, 66, 68, 72, 72, 79, 80, 99, 102, 105, 114, 120, 127, 132, 188, 196, 200, 208, 210, 218, 253, 267, 313, 330, 341, 348, 360, 420, 476, 476, 2575, 2575]}, "dispersion_cm-1": {"(ζ, 0, 0)": {"ζ = 0": [0, 0, 0, 34, 55, 58, 63, 63, 81, 85, 87, 92, 97, 108, 110, 113, 125, 154, 197, 201, 206, 206, 208, 216, 251, 259, 322, 338, 351, 361, 379, 393, 465, 478, 2578, 2581], "ζ = 1/4*": [17, 17, 39, 41, 50, 60, 61, 74, 78, 83, 86, 92, 98, 106, 108, 112, 127, 153, 194, 199, 202, 207, 209, 216, 249, 260, 317, 333, 349, 364, 380, 389, 472, 480, 2576, 2581], "ζ = 1/2": [16, 34, 35, 56, 56, 61, 66, 75, 78, 79, 87, 94, 95, 100, 107, 115, 132, 153, 192, 195, 202, 207, 210, 215, 248, 262, 310, 328, 347, 373, 380, 382, 478, 481, 2576, 2579]}, "(0, ζ, 0)": {"ζ = 0": [0, 0, 0, 33, 52, 58, 63, 64, 81, 84, 87, 92, 97, 102, 110, 111, 124, 152, 190, 200, 201, 208, 213, 216, 251, 259, 295, 339, 351, 377, 379, 391, 465, 472, 2573, 2581], "ζ = 1/4*": [10, 21, 31, 45, 51, 56, 63, 65, 79, 81, 87, 93, 96, 101, 108, 115, 125, 154, 192, 200, 201, 206, 213, 215, 251, 256, 309, 328, 349, 372, 380, 401, 464, 472, 2573, 2580], "ζ = 1/2": [14, 28, 43, 47, 53, 57, 61, 69, 77, 78, 87, 90, 101, 102, 107, 116, 125, 155, 191, 200, 203, 203, 213, 213, 248, 258, 318, 322, 348, 367, 381, 407, 463, 471, 2574, 2579]}, "(0, 0, ζ)": {"ζ = 0": [0, 0, 0, 33, 53, 58, 63, 63, 81, 81, 87, 92, 97, 105, 109, 110, 124, 164, 193, 201, 205, 208, 208, 216, 251, 259, 297, 325, 351, 363, 379, 389, 465, 470, 2581, 2589], "ζ = 1/4*": [12, 16, 32, 38, 49, 51, 63, 67, 80, 81, 86, 93, 102, 105, 110, 112, 124, 154, 192, 201, 204, 207, 208, 220, 252, 259, 298, 323, 351, 364, 379, 389, 466, 469, 2582, 2589], "ζ = 1/2": [19, 27, 30, 36, 48, 58, 63, 72, 75, 81, 85, 95, 100, 105, 115, 122, 124, 139, 191, 201, 203, 207, 208, 223, 253, 259, 299, 320, 351, 368, 374, 391, 467, 468, 2583, 2587]}}, "density_of_states": {"bin_width_cm-1": 200, "percent_of_modes": [55, 33, 7, 0, 0, 0, 0, 0, 0, 0, 0, 0, 6]}, "mean_frequency_cm-1": 316, "mean_frequency_by_element_cm-1": {"K": 83, "V": 234, "H": 1112, "Cl": 157}, "debye_temperature_of_the_mean_frequency_K": 607, "widest_gap_cm-1": 2085, "branch_groups": [{"branches": 18, "range_cm-1": [0, 168], "kinetic_energy_percent": {"Cl": 79, "K": 16}}, {"branches": 6, "range_cm-1": [186, 223], "kinetic_energy_percent": {"Cl": 84, "V": 15}}, {"branches": 2, "range_cm-1": [247, 267], "kinetic_energy_percent": {"Cl": 99}}, {"branches": 6, "range_cm-1": [295, 420], "kinetic_energy_percent": {"Cl": 44, "H": 33, "V": 22}}, {"branches": 2, "range_cm-1": [462, 484], "kinetic_energy_percent": {"H": 95}}, {"branches": 2, "range_cm-1": [2569, 2598], "kinetic_energy_percent": {"H": 97}}], "zero_point_energy_meV_per_atom": 58.9, "vibrational_free_energy_meV_per_atom": {"50 K": 58, "100 K": 52, "200 K": 31, "298 K": 0, "600 K": -135, "1000 K": -369}, "vibrational_entropy_J_per_K_mol_atoms": {"50 K": 6.2, "100 K": 14.2, "200 K": 26.1, "298 K": 34.4, "600 K": 50.1, "1000 K": 62.1}, "isochoric_heat_capacity_J_per_K_mol_atoms": {"50 K": 8.7, "100 K": 14.4, "200 K": 19.7, "298 K": 21.5, "600 K": 23.1, "1000 K": 23.8}, "isochoric_specific_heat_at_298_K_J_per_g_K": 0.688, "mean_on_site_force_constant_N_per_m": {"K": 22, "V": 210, "H": 135, "Cl": 102}, "rms_displacement_along_one_axis_at_298_K_Å": null, "rms_displacement_along_one_axis_at_0_K_Å": null, "rms_displacement_by_axis_at_298_K_Å": null}, "structure": {"cell": {"a": 5.943, "b": 6.052, "c": 8.54, "alpha": 75.2, "beta": 80.02, "gamma": 77}, "sites": [["K", "1a", 0, 0, 0], ["V", "1b", 0, 0, 0.5], ["H", "2i", 0.4585, 0.7115, 0.2748], ["Cl", "2i", 0.142, 0.2184, 0.2603], ["Cl", "2i", 0.0841, 0.2418, 0.634], ["Cl", "2i", 0.3561, 0.7749, 0.5252], ["Cl", "2i", 0.5114, 0.6969, 0.1222]], "relaxed_in": "r²SCAN+rVV10", "starting_structure": "a calculated one from the Alexandria database"}, "ground_state": {"method": "r²SCAN+rVV10", "program": "dft", "energy_above_hull_meV_per_atom": 36, "magnetic_order": "none"}, "notes_on_the_results": {"notes": ["The zone's boundary is listed only where a wave doubles the cell. The softest mode there has 64% of its kinetic energy on Cl and 26% on K, and moves the atoms mostly along a. K moves furthest.", "A mode at Γ or on the zone's boundary is too soft, beside the calculation's noise, to be sure of its frequency or that it's real, so the displacements are unsettled and may be far off, and the sums at 50 to 200 K are less sure than the rest.", "The remaining notes are on the crystal's structure and ground state.", "At its size, the gap in r²SCAN+rVV10 is typically 20 to 40% too narrow, by our tests, and can be under half the real one."]}, "run_times": {"this_property": ["r²SCAN+rVV10 single point, 178 runs: from 5 s to 43 s (both of those: 12 atoms, 128 k-points) on 16 vCPUs, summing to 62 min.", "r²SCAN DFPT permittivity and Born charges with their ground state (12 atoms, 90 k-points, further k-points of its own for the field's response): 1.8 min on 16 vCPUs (Intel Xeon).", "phonopy, phonon spectrum and thermal properties from given force constants (12 atoms): 4 s on 4 vCPUs (AMD EPYC).", "phonopy, phonon density of states from given force constants (12 atoms): 3 s on 4 vCPUs (AMD EPYC).", "phonopy, phonon dispersion from given force constants (12 atoms): 1 s on 4 vCPUs (AMD EPYC).", "Together these used 17 vCPU-hours."]}}